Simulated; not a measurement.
{"formula": "Ba2AlIrO6", "space_group": "Fm-3m", "property": "magnetic ground state among collinear orders", "method": {"name": "r²SCAN", "program": "The DFT code, and the DFT code for spin–orbit coupling, in r²SCAN's locally collinear form", "known_error": "On oxides and halides that come out as metals without a U in our tests, it told rightly whether a magnet has a net moment or is an antiferromagnet in 25 of 44, and gave moments to 32 of 38 that have no magnetic order. Its competing phases and elements may have used any of our builds. Put on one zero, their energies agreed within 0.13 meV per atom in nine of ten, but about one magnetic run in fifty ended in another state."}, "notes": ["The moments are spins alone, and a site's is that within a sphere whose radius is about 0.4 of its atom's shortest bond. That holds only a third to three quarters of a 4d or 5d ion's spin.", "The values with spin–orbit coupling rest on a further run, with no atom moved and the spins started along c. All the others leave it out.", "Without a U, r²SCAN can turn an insulating oxide or halide with moments into a metal.", "The magnetic orders were compared without spin–orbit coupling, which is strong on Ir, and can change which is lowest.", "r²SCAN can give a metal moments that are too large, or that the real one lacks, and can choose the wrong order."], "caution": "Some of these results are doubtful; see the notes after them.", "structure": {"cell": {"a": 7.903}, "sites": [["Ba", "8c", 0.25, 0.25, 0.25], ["Al", "4a", 0, 0, 0], ["Ir", "4b", 0.5, 0.5, 0.5], ["O", "24e", 0.247, 0, 0]], "relaxed_in": "r²SCAN", "starting_structure": "a calculated one from the Alexandria database"}, "values": {"magnetic_order": "ferromagnetic", "kind_of_order_is_decided_in_this_method": true, "net_moment_μB_per_formula_unit": 2.0, "magnetisation_T": 0.19, "site_moments_μB": {"Ir": 0.77, "O": 0.15}, "spin_polarisation_at_fermi_level_percent": -100, "whole_band_gap_of_the_insulating_spin_eV": 1.89, "with_spin_orbit": {"sizes_of_spin_moments_μB": {"Ir": 0.61}, "net_spin_moment_μB_per_formula_unit": 1.57}, "without_it_on_the_same_k_points": {"sizes_of_spin_moments_μB": {"Ir": 0.78}, "net_spin_moment_μB_per_formula_unit": 2.0}, "list_of_orders": [{"order": "parallel spins", "energy_meV_per_magnetic_atom": 0}, {"order": "spins opposed in 1/4 of the Ir–Ir pairs at 5.59 Å", "energy_meV_per_magnetic_atom": 8.0}, {"order": "spins opposed in half of the Ir–Ir pairs at 5.59 Å", "energy_meV_per_magnetic_atom": 13.1}, {"order": "spins opposed in 2/3 of the Ir–Ir pairs at 5.59 Å", "energy_meV_per_magnetic_atom": 57}]}, "ground_state": {"method": "r²SCAN", "program": "The DFT code, and the DFT code for spin–orbit coupling, in r²SCAN's locally collinear form", "energy_above_hull_meV_per_atom": 57}, "notes_on_the_results": {"notes": ["By their coarse meshes of k-points, the list's energies can be several meV off.", "The polarisation is averaged over about 0.1 eV, and is negative since it favours the minority spin.", "This is the lowest state found from nine collinear starts. The list's distances and energies, per Ir, are from rougher runs with fewer k-points, on the structure relaxed from parallel spins. With the two compared states relaxed and with the full k-points, the best other state of short period (spins opposed in half of the pairs at 5.59 Å) lies 10.1 meV per Ir higher. An order that turns over less often, as with two layers up and two down, or unevenly, as with one spin in four, lies closer to parallel spins, at +8.2 meV per Ir with the full k-points, but isn't counted as the best other state. The list leaves out the state without moments, which lies at +165.", "The Ir ions lie on a symmetry axis and, by a rough count from the net moment, may have their d level partly filled. Uniform strains that split it led to no clearly lower state, but no run started from a Jahn–Teller distortion that alternates from ion to ion. So r²SCAN could have missed a gap that needs such a distortion, or an order of the orbitals or charges.", "It is a half-metal, with its gap in the majority spin.", "Spin–orbit coupling takes the ground state's density of states at the Fermi level from 0.32 to 0.22 per eV per atom.", "By the formula's charges, its Ir has four 5d electrons, and in an octahedron spin–orbit coupling usually leaves such an ion with no moment (J = 0). So the real crystal may well have no moments on Ir, and no order of them. In our tests K₂OsBr₆ and Ba₂YIrO₆ kept their moments even with the coupling, though both are really non-magnetic (Warzanowski et al., doi:10.1103/PhysRevB.108.125120, 2023; and Hammerath et al., arXiv:1707.06027, 2017).", "The run with the coupling was started afresh, and also from larger moments. The starts ended within 0.1 meV per atom of each other, and the first is given.", "With spin–orbit coupling, Ir's spin density can point many ways within each atom, and r²SCAN has no unique form for that. The run with it takes the locally collinear form, which follows the spin's direction at each point. The gap and Ir's spin can depend strongly on that choice, and on the code. The projected form, which is the DFT code's default and takes only the spin along one axis, tends to give narrower gaps, and the multicollinear form wider ones. None is known to be the most accurate.", "The integral of the spin density's size, whatever its direction, is 1.66 μB per formula unit with the coupling and 2.10 without it."]}}